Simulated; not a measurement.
{"formula": "Li4MnO4", "space_group": "P-1", "property": "relaxed structure and formation energy", "method": {"name": "r²SCAN+U (U = 1.7 eV on Mn)", "program": "dft", "known_error": "On oxides and halides with a U in our tests, it missed measured formation enthalpies by 0.03 eV per atom and volumes by 1% on average. Its competing phases and elements may have used any of our builds. Put on one zero, their energies agreed within 0.13 meV per atom in nine of ten, but about one magnetic run in fifty ended in another state."}, "notes": ["The hull is built from a list of measured and predicted phases of these elements, in the same method. Most of those were relaxed by a learned potential and then loosely by DFT, which in a few left the potential's cell as it was.", "The energies of the metals with a U, and of O₂, F₂ and Cl₂, each have a shift that is fitted to measured formation enthalpies.", "A label such as Li1 counts that element's sites, in the structure's order.", "The formation energy is relative to bcc Li, Mn's fitted energy and O₂'s fitted energy.", "In our tests on oxides, the gap in r²SCAN with a U missed measured ones by 0.5 eV on average, and was about as often too wide as too narrow.", "r²SCAN+U can choose the wrong magnetic order, or give one to a crystal that really has none."], "caution": "Some of these results are doubtful; see the notes after them.", "values": {"formation_energy_eV_per_atom": -2.027, "energy_above_hull_meV_per_atom": 116, "band_gap_eV": 1.17, "gap_is_direct": true, "least_direct_gap_eV": 1.17, "density_g_per_cm3": 3.0, "volume_Å3_per_atom": 9.03, "magnetic_order": "ferromagnetic", "kind_of_order_is_decided_in_this_method": false, "net_moment_μB_per_formula_unit": 3.0, "dimensions_of_bonding": 3, "is_polar": false, "nearest_neighbours_Å": {"Mn–O": 1.79, "Li–O": 1.9}, "neighbours": {"Li1": "4 O (1 at 1.90, 2 at 1.93 and 1 at 2.17 Å) [LiO₄, with angles of 83 to 141°]", "Li2": "4 O at 1.97 to 2.08 Å [LiO₄, with angles of 89 to 135°]", "Li3": "5 O at 1.90 to 2.31 Å [LiO₅ square pyramid]", "Li4": "4 O (3 at 1.91 and 1 at 1.93 Å) [LiO₄, with angles of 95 to 138°]", "Mn": "5 O at 1.79 to 1.99 Å [MnO₅ square pyramid]", "O1": "1 Mn at 1.82 Å and 5 Li at 1.91 to 2.17 Å", "O2": "2 Mn at 1.95 and 1.99 Å and 4 Li at 2.04 to 2.31 Å", "O3 and O4": "1 Mn at 1.79 to 1.80 Å and 4 Li at 1.90 to 2.02 Å"}, "shortest_distances_of_other_pairs_Å": {"Li–Li": 2.32, "Li–Mn": 2.67, "Mn–Mn": 2.98}, "lowest_mixture_of_other_formulas": [{"formula": "Li2MnO3", "space_group": "C2/m", "share_of_atoms": 0.667, "formation_energy_eV_per_atom": -2.198, "structure_is_from": "the Materials Project"}, {"formula": "Li2O", "space_group": "Fm-3m", "share_of_atoms": 0.333, "formation_energy_eV_per_atom": -2.031, "structure_is_from": "the Materials Project"}], "energy_above_that_mixture_meV_per_atom": 116}, "structure": {"cell": {"a": 4.878, "b": 5.112, "c": 7.586, "alpha": 81.67, "beta": 73.75, "gamma": 63.5}, "sites": [["Li", "2i", 0.2577, -0.0304, 0.4339], ["Li", "2i", 0.2466, 0.2754, 0.0409], ["Li", "2i", 0.4142, 0.5874, 0.2016], ["Li", "2i", 0.2348, 0.4765, 0.5386], ["Mn", "2i", 0.1663, 0.9965, 0.8024], ["O", "2i", -0.0015, 1.2492, 0.625], ["O", "2i", 0.1479, 0.7175, 1.0055], ["O", "2i", 0.6302, 0.2931, 0.3611], ["O", "2i", 0.5057, -0.0603, 0.1877]], "relaxed_in": "r²SCAN+U (U = 1.7 eV on Mn)", "before_relaxation": {"source": "a guess, made by putting other elements into a known structure and scaling its cell", "space_group": "P-1", "cell": {"a": 5.069, "b": 5.278, "c": 7.733, "alpha": 88.19, "beta": 71.06, "gamma": 67.87}, "sites": [["Li", "2i", 0.0501, 0.2248, 0.434], ["Li", "2i", 0.2118, 0.2508, 0.0243], ["Li", "2i", 0.2511, 0.7338, 0.1718], ["Li", "2i", 0.4293, 0.269, 0.6156], ["Mn", "2i", 0.396, 0.7828, 0.7539], ["O", "2i", 0.1926, 0.9917, 0.6439], ["O", "2i", 0.2553, 0.6068, 0.9101], ["O", "2i", 0.323, 0.471, 0.383], ["O", "2i", 0.4471, 0.0209, 0.1987]]}}, "notes_on_the_results": {"notes": ["DFT reaches this structure both by itself and after a learned potential has taken the relaxation's first steps. No distortion of lower symmetry was looked for, except any that an order of spins or orbitals brings, so the crystal may be unstable against one.", "Another state ties with parallel spins, which are shown by convention.", "The crystal's relaxation moved far from the starting structure.", "Through its 4 to 5 O, each Li shares edges with 3 to 4 Li and 0 to 2 Mn, and corners with 6 to 8 Li (Li–O–Li 79 to 165°) and 2 to 4 Mn. Through its 5 O, Mn shares edges with 4 Li and 1 Mn, and corners with 13 Li.", "Another structure of this formula, one built by analogy in space group Cmcm, lies 25 meV per atom above the crystal.", "The magnetic order is undecided, since the lowest states are too close to rank with confidence.", "The gap depends on the order: in r²SCAN+U and on the same k-points, another state, with opposed spins and no net moment, has a gap that is 0.16 eV wider.", "Occupations of the d shells' natural orbitals, out of 1 for each spin, with U = 1.7 eV on Mn: Mn, majority 1.00, 0.99 × 2, 0.49, 0.48 and minority 0.34, 0.29, 0.18, 0.16, 0.13.", "The band gap is direct, at Γ. Both edges of the gap belong to the majority spin."]}, "run_times": {"relaxation_and_ground_state": ["The learned potential PET-OMat, first guess at the structure, which DFT may not use (18 atoms): 17 s on 4 vCPUs (Intel Xeon).", "r²SCAN+U single point, 28 runs (spin-polarised): from 7 s (36 atoms, 24 k-points, light settings) to 64 s (36 atoms, 128 k-points) on 16 vCPUs (Intel Xeon), summing to 8.4 min.", "r²SCAN+U single point, 8 runs (18 atoms, light settings): from 10 s (40 k-points) to 25 s (40 k-points, spin-polarised) on 4 vCPUs (Intel Xeon), summing to 2.4 min.", "r²SCAN+U search for the lowest filling of the orbitals, 2 runs (18 atoms, 18 k-points, spin-polarised, light settings): 55 s each on 4 vCPUs (Intel Xeon).", "r²SCAN+U relaxation, 7 runs (18 atoms, spin-polarised): from 17 s (75 k-points, 2 steps) to 1.7 min (60 k-points, 25 steps) on 16 vCPUs (Intel Xeon), summing to 4.8 min.", "r²SCAN+U single point with band energies, 2 runs (18 atoms, 256 k-points, spin-polarised): 15 s (bands at 22 k-points) and 51 s (bands at 229 k-points) on 16 vCPUs.", "Together these used 4.1 vCPU-hours."]}}